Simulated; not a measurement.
{"formula": "CaNbSi2O7", "space_group": "C2", "property": "a calculation that gave no result", "of": {"calculation": "magnetocrystalline anisotropy", "settings": {"functional": "r2SCAN", "self-consistent": false}}, "method": {"name": "magnetocrystalline anisotropy, for the crystal as relaxed in r²SCAN", "program": "dft"}, "notes": ["The remaining notes are on the crystal's structure and ground state.", "r²SCAN can choose the wrong magnetic order, or give one to a crystal that really has none."], "caution": "The crystal's structure or ground state is in some doubt; see the notes after the results.", "structure": {"cell": {"a": 6.786, "b": 8.62, "c": 4.635, "beta": 100.37}, "sites": [["Ca", "2a", 0, 0, 0], ["Nb", "2a", 0, 0.6116, 0], ["Si", "4c", 0.2139, 0.2865, 0.4191], ["O", "2b", 0, 0.2257, 0.5], ["O", "4c", 0.126, 0.7954, 0.2796], ["O", "4c", 0.189, 0.4469, 0.2357], ["O", "4c", 0.2271, 0.6457, 0.7896]], "relaxed_in": "r²SCAN", "starting_structure": "a calculated one from the Open Quantum Materials Database"}, "ground_state": {"method": "r²SCAN", "program": "dft", "energy_above_hull_meV_per_atom": 44, "magnetic_order": "ferromagnetic", "kind_of_order_is_decided_in_this_method": false}, "notes_on_the_results": {"notes": ["The anisotropy is not settled, since second variation couldn't be solved, and self-consistent runs alone aren't made for an order of so low a symmetry. The finest k-mesh has 135 points, with a smearing of 0.05 eV.", "The remaining notes are on the crystal's structure and ground state.", "The magnetic order is undecided, since the lowest states are too close to rank with confidence.", "The gap depends on the order: in r²SCAN and on the same k-points, another state, with opposed spins and no net moment, has a gap that is 0.15 eV wider.", "Without a U, the gap in r²SCAN of a compound with moments on an open d shell can be several times too narrow."]}, "run_times": {"this_calculation": ["r²SCAN single point with force-theorem magnetic anisotropy, stopped by an error (11 atoms, 135 k-points, spin-polarised): 28 s on 16 vCPUs (AMD EPYC).", "r²SCAN single point (11 atoms, 135 k-points, spin-polarised): 44 s on 4 vCPUs (AMD EPYC).", "pymatgen, Ewald sums of magnetic dipoles: 2 s on 4 vCPUs (AMD EPYC).", "Together these used 11 vCPU-minutes."]}}